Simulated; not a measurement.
{"formula": "ZrTi2Ge", "space_group": "Cmcm", "property": "Bader charges", "method": {"name": "r²SCAN, with Bader's analysis of the density", "program": "our DFT code", "known_error": "In our tests on over 100 crystals, our DFT code's and VASP's mean charges of an element differed by 0.01 e in the median, and by about 0.3 e at most, in perchlorates, where our DFT code's match a calculation with all the electrons."}, "notes": ["Sites are numbered by element in the order of the structure's list, and are given only where an element's atoms differ by 0.05 e or more.", "A Bader charge is not an oxidation state: in a salt it's usually smaller, and in an alloy it also counts how the atoms share the space.", "Our own script averages the atoms' charges, and gives any maximum of the density on a bond between two like atoms of a non-metal or metalloid to those atoms.", "Electrons between the atoms, as in an electride, count as an atom's unless the density has a maximum there."], "caution": "The crystal's structure or ground state is in some doubt; see the notes after the results.", "structure": {"cell": {"a": 3.853, "b": 19.504, "c": 3.843}, "sites": [["Zr", "4c", 0, 0.1962, 0.25], ["Ti", "4c", 0, 0.5566, 0.25], ["Ti", "4c", 0, 0.9419, 0.25], ["Ge", "4c", 0, 0.341, 0.25]], "relaxed_in": "r²SCAN", "starting_structure": "a calculated one from the Alexandria database"}, "values": {"mean_charges_e": {"Zr": 1.31, "Ti": 0.36, "Ge": -2.03}, "charges_of_unlike_sites_e": {"Ti1": 0.33, "Ti2": 0.39}, "mean_basin_volumes_Å3": {"Zr": 16.5, "Ti": 15.1, "Ge": 25.5}}, "ground_state": {"method": "r²SCAN", "program": "our DFT code", "energy_above_hull_meV_per_atom": 4, "magnetic_order": "antiferromagnetic"}, "notes_on_the_results": {"notes": ["The remaining notes are on the crystal's structure and ground state.", "Only some starts reach its moments, and DFT often gives such a metal moments that the real one lacks, so this one's may not be real."]}, "run_times": {"this_property": ["Our DFT code, r²SCAN single point with Bader charges (16 atoms, 320 k-points, spin-polarised): 57 s on 16 vCPUs (AMD EPYC)."]}}